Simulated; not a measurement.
{"formula": "InAl3As4", "space_group": "P-43m", "property": "a dopant's or impurity's charge states, levels and formation energy", "of": {"defect": "S on As's site"}, "series": ["Guests on As's site in InAl3As4 (P-43m)", "S on As's site in different crystals"], "results": {"r²SCAN": {"method": {"name": "r²SCAN supercell at one k-point, searched from several starting structures in PBEsol, corrected for its size, and set against HSE06's band edges, with the energies of the states that are stable or nearly so from a larger supercell of 96 atoms", "program": "VASP 6.6.1 for the supercells and the alignment of the band edges, and our DFT code for the host's permittivities, gap in HSE06 and competing phases, with our own scripts for the search, the relaxations and the size correction", "known_error": "As it's run here, 16 levels of single donors were 0.12 eV from measured ones on average, or 39% of their mean depth. It gave no value for 4 more, which may be the harder ones. The tests of the method as it's run here weren't blind: the calculation, and our rules for which values count, were refined after results on those cases had been seen, though nothing was fitted to them. With earlier builds and no larger supercell, a blind test missed our pass mark on 20 donors, whose depths were 0.15 eV from measured ones on average (75% of the mean depth). Formation energies were checked only for 8 interstitial 3d metals in Si, and were 0.43 eV (16%) from measured ones on average, and mostly too low.", "formation_energies": "They are VASP's, all lowered by 0.04 eV, which is our DFT code's difference from it on single points at a charge of +1, each with its own elements. That is because VASP's PAW files here are lighter."}, "values": {"host_band_gap_in_HSE06_eV": 2.15, "stable_charges": [1, -1], "further_charges_may_be_stable": true, "transition_levels": [{"charges": "+1/-1", "above_valence_band_eV": 2.08, "below_conduction_band_eV": 0.07}], "formation_energy_with_fermi_level_at_valence_band_top_eV": {"+1": -0.48, "-1": 3.67}, "formation_energy_with_fermi_level_in_mid_gap_eV": 0.59, "growth_for_these_energies": {"favours_the_defect": "most", "chemical_potentials_from_elements_at_0_K_eV": {"S": -1.71, "As": -0.7}, "in_equilibrium_with": ["the phases into which the crystal would decompose, in its place", "solid InAs from the Materials Project", "solid AlAs from the Materials Project", "solid InAlS₂ from OQMD"]}}, "bader_charges": {"method": "Bader's partition of r²SCAN's density in our DFT code, on VASP's structures and spins, in units of e. They are usually much smaller than formal charges.", "by_the_cell's_charge": {"+1": {"guest": -1.52, "atom_that_it_replaces": -1.78, "nearest_neighbours": [{"element": "In", "count": 1, "mean_charge": 0.91, "in_the_perfect_crystal": 0.83}, {"element": "Al", "count": 3, "mean_charge": 2.12, "in_the_perfect_crystal": 2.09}]}, "−1": {"guest": -1.58, "atom_that_it_replaces": -1.78, "nearest_neighbours": [{"element": "In", "count": 1, "mean_charge": 0.44, "in_the_perfect_crystal": 0.83}, {"element": "Al", "count": 3, "mean_charge": 2.03, "in_the_perfect_crystal": 2.09}]}}}, "second_code": {"method": "Our DFT code repeated the stable states in r²SCAN as single points on VASP's structures and spins, with its own PAW files and its own energies of the elements. It then searched each for a lower electronic state, with the spin free and the atoms held. The structures, the band edges, any change in a larger supercell and any hydrogen-like estimate are taken from the first calculation, so those aren't checked.", "levels_above_valence_band": {"(+1/−1)": {"VASP_eV": 2.08, "dft_eV": 2.08, "difference_as_percent_of_the_gap": 0.2}}, "formation_energy_from_the_elements_in_mid_gap": {"VASP_eV": -0.37, "dft_eV": -0.41, "difference_as_percent": -11.7}, "search_by_charge": {"+1": "It found no state more than 0.05 eV lower.", "−1": "It found no state more than 0.05 eV lower."}}}, "HSE06": {"method": {"name": "HSE06 supercell at one k-point, with the atoms relaxed from where r²SCAN left them after a search in PBEsol, and corrected for its size, with r²SCAN's changes of energy in a larger supercell of 96 atoms", "program": "Our DFT code, after the semilocal runs in VASP 6.6.1, with our own scripts for the search, the relaxations and the size correction", "known_error": "As it's run here, 19 levels of single donors were 0.10 eV from measured ones on average, or 32% of their mean depth. It gave no value for 1 more, which may be the harder ones. The tests of the method as it's run here weren't blind: the calculation, and our rules for which values count, were refined after results on those cases had been seen, though nothing was fitted to them. With an earlier build of VASP, no larger supercell and the atoms held, a blind test missed our pass mark on 20 donors, whose depths were 0.13 eV from measured ones on average (59% of the mean depth)."}, "values": {"host_band_gap_eV": 2.15, "stable_charges": [1, -1], "further_charges_may_be_stable": true, "transition_levels": [{"charges": "+1/-1", "above_valence_band_eV": 2.08, "below_conduction_band_eV": 0.07}]}}, "DD-RSH-CAM": {"method": {"name": "DD-RSH-CAM supercell at one k-point, with the atoms relaxed from where r²SCAN left them after a search in PBEsol, and corrected for its size, with r²SCAN's changes of energy in a larger supercell of 96 atoms", "program": "Our DFT code, after the semilocal runs in VASP 6.6.1, with our own scripts for the search, the relaxations and the size correction", "known_error": "As it's run here, 20 levels of single donors were 0.15 eV from measured ones on average, or 50% of their mean depth, and mostly too deep. The tests of the method as it's run here weren't blind: the calculation, and our rules for which values count, were refined after results on those cases had been seen, though nothing was fitted to them. With an earlier build of VASP, no larger supercell and the atoms held, a blind test missed our pass mark on 17 donors, whose depths were 0.19 eV from measured ones on average (79% of the mean depth)."}, "values": {"host_band_gap_eV": 2.26, "stable_charges": [1, -1], "further_charges_may_be_stable": true, "transition_levels": [{"charges": "+1/-1", "above_valence_band_eV": 2.14, "below_conduction_band_eV": 0.12}]}}}, "agreement": "The functionals r²SCAN, HSE06 and DD-RSH-CAM agree that this defect can turn positive (a donor level) or negative (an acceptor level), and that it is stable at a charge of +1 and −1. A level counts here however deep it is, and needn't dope the crystal. Further charges may be stable in each. The one level that can be compared is (+1/−1): r²SCAN, HSE06 and DD-RSH-CAM put it 97%, 97% and 95% of the way up their gaps, and differ by 2% of the gap. These results aren't independent: the hybrids start from r²SCAN's structures and spins, or from each other's, and try no other charge, and r²SCAN takes HSE06's band edges.", "formation_energy_from_the_elements_in_mid_gap": {"about": "The guest comes from its element at 0 K, and any atom that it replaces returns to its own, so no compound limits their chemical potentials. The Fermi level is in the middle of HSE06's gap, and each method has its own lowest charge there. The elements have r²SCAN's structures and magnetic orders in each method, but for weak moments and moves worth under 0.05 eV, and any change that r²SCAN found in a larger supercell is added in each. Unless it's noted otherwise, the r²SCAN and rev-vdW-DF2 values are VASP's, shifted by our DFT code's difference from it on single points in r²SCAN. The HSE06 value comes from the same code and supercells as its levels, with no dispersion forces. The rev-vdW-DF2 value comes from single points in VASP on r²SCAN's structures and spins, at each charge within 0.5 eV of the lowest in r²SCAN. HSE06's and rev-vdW-DF2's formation energies haven't been checked against measurements.", "r²SCAN": {"program": "VASP, shifted towards our DFT code", "charge": 1, "energy_eV": -0.41}, "HSE06": {"program": "our DFT code", "charge": 1, "energy_eV": -0.37, "by_charge_with_fermi_level_at_valence_band_top_eV": {"+1": -1.44, "−1": 2.72}}, "rev-vdW-DF2": {"program": "VASP, shifted towards our DFT code", "charge": 1, "energy_eV": -0.5}, "agreement": {"on_the_sign": "they agree", "spread_eV": 0.13, "spread_as_percent_of_the_mean_size": 30}}, "explaining_quantities": {"about": "These are for the first supercell, and the charges that came out stable, except those whose energy is only an estimate. Each functional relaxes from the last one's structure, and stops once it's predicted to gain under 8 meV more (16 in r²SCAN, after its first step), so distances may be a few hundredths of an Å off its own minimum, or still the last one's. One k-point can split bonds that should be equal, by as much as 6% for a soft centre in a narrow gap, and so a splitting of that size doesn't show a real distortion. A guest's move off its site may be false too. Orbitals are Kohn–Sham ones at the supercell's one k-point, which misses the band edges, and count from that functional's own valence-band top with no correction for the cell's charge, so they aren't transition levels. The nearest atoms needn't all be bonded.", "host_band_edges_on_r²SCAN's_structure_with_the_mean_potentials_aligned": {"r²SCAN": {"valence_band_top_eV": 0.0, "conduction_band_bottom_eV": 1.87}, "HSE06": {"valence_band_top_eV": -0.21, "conduction_band_bottom_eV": 1.94}}, "host_static_permittivity_in_r²SCAN_principal_values": [11.2, 11.2, 11.2], "r²SCAN": {"moments_and_shares": "within VASP's atomic spheres", "nearest_atoms_of_the_replaced_atom_Å": {"Al": [2.47, 2.47, 2.47], "In": [2.61]}, "by_charge": {"+1": {"no_atom_moved_in_this_functional": true, "nearest_atoms_Å": {"Al": [2.45, 2.45, 2.46], "In": [2.68]}, "guest_off_its_site_Å": 0.0, "largest_move_of_a_host_atom_Å": 0.08, "the_cell's_moment_μB": 0, "highest_filled_orbital": {"eV": -0.51, "percent_on_the_guest": 0}, "lowest_empty_orbital": {"eV": 2.14, "percent_on_the_guest": 5}}, "-1": {"nearest_atoms_Å": {"Al": [2.28, 2.28, 2.7], "In": [2.8]}, "guest_off_its_site_Å": 0.61, "largest_move_of_a_host_atom_Å": 0.88, "the_cell's_moment_μB": 0, "highest_filled_orbital": {"eV": 0.84, "percent_on_the_guest": 16}, "lowest_empty_orbital": {"eV": 2.28, "percent_on_the_guest": 3}}}}, "HSE06": {"moments_and_shares": "Hirshfeld's and Voronoi's, in our DFT code", "nearest_atoms_of_the_replaced_atom_Å": {"Al": [2.47, 2.47, 2.47], "In": [2.6]}, "by_charge": {"+1": {"no_atom_moved_in_this_functional": true, "nearest_atoms_Å": {"Al": [2.45, 2.45, 2.46], "In": [2.68]}, "guest_off_its_site_Å": 0.0, "largest_move_of_a_host_atom_Å": 0.08, "the_cell's_moment_μB": 0, "highest_filled_orbital": {"eV": -0.56, "percent_on_the_guest": 0}, "lowest_empty_orbital": {"eV": 2.45, "percent_on_the_guest": 3}}, "-1": {"nearest_atoms_Å": {"Al": [2.28, 2.28, 2.72], "In": [2.8]}, "guest_off_its_site_Å": 0.61, "largest_move_of_a_host_atom_Å": 0.9, "the_cell's_moment_μB": 0, "highest_filled_orbital": {"eV": 0.79, "percent_on_the_guest": 12}, "lowest_empty_orbital": {"eV": 2.59, "percent_on_the_guest": 3}}}}, "DD-RSH-CAM": {"moments_and_shares": "Hirshfeld's and Voronoi's, in our DFT code", "nearest_atoms_of_the_replaced_atom_Å": {"Al": [2.47, 2.47, 2.47], "In": [2.61]}, "by_charge": {"+1": {"no_atom_moved_in_this_functional": true, "nearest_atoms_Å": {"Al": [2.45, 2.45, 2.46], "In": [2.68]}, "guest_off_its_site_Å": 0.0, "largest_move_of_a_host_atom_Å": 0.08, "the_cell's_moment_μB": 0, "highest_filled_orbital": {"eV": -0.55, "percent_on_the_guest": 0}, "lowest_empty_orbital": {"eV": 2.54, "percent_on_the_guest": 3}}, "-1": {"nearest_atoms_Å": {"Al": [2.27, 2.28, 2.72], "In": [2.78]}, "guest_off_its_site_Å": 0.6, "largest_move_of_a_host_atom_Å": 0.89, "the_cell's_moment_μB": 0, "highest_filled_orbital": {"eV": 0.83, "percent_on_the_guest": 12}, "lowest_empty_orbital": {"eV": 2.69, "percent_on_the_guest": 2}}}}}, "structure": {"host": {"relaxed_in": "r²SCAN", "relaxed_by": "our DFT code", "cell": {"a": 5.781}, "sites": [["In", "1a", 0, 0, 0], ["Al", "3c", 0, 0.5, 0.5], ["As", "4e", 0.2605, 0.2605, 0.2605]], "starting_structure": "an ordered model of a disordered alloy, made by putting other elements into a structure from the Materials Project or the Crystallography Open Database and relaxing it with the learned potential PET-OMat"}, "defect_in_r²SCAN": {"supercell_vectors_Å": [[-5.781, -5.781, 5.781], [-5.781, 5.781, 5.781], [-5.781, 0.0, -11.561]], "the_16_nearest_atoms_from_the_guest_by_charge_Å": {"+1": [["Al", 1.38, 1.37, -1.48], ["Al", -1.49, 1.37, 1.38], ["Al", 1.39, -1.48, 1.38], ["In", -1.55, -1.55, -1.55], ["As", 0.03, 2.74, 2.75], ["As", 2.76, 2.74, 0.02], ["As", 2.76, 0.02, 2.75], ["As", -0.01, 2.75, -2.98], ["As", -2.98, 2.75, -0.01], ["As", 0.0, -2.98, 2.75], ["As", 2.76, -2.99, -0.01], ["As", 2.76, -0.01, -2.99], ["As", -2.99, -0.01, 2.77], ["As", -3.01, 0.02, -3.0], ["As", 0.03, -3.0, -3.0], ["As", -3.0, -3.0, 0.03]], "-1": [["Al", 1.37, 1.01, -1.52], ["Al", -1.51, 1.0, 1.38], ["Al", 1.04, -2.26, 1.04], ["In", -0.94, -2.47, -0.94], ["As", 2.8, 2.28, 0.0], ["As", 0.01, 2.26, 2.82], ["As", 2.59, -0.7, 2.59], ["As", -3.06, 2.26, -0.01], ["As", -0.02, 2.25, -3.08], ["As", 2.65, -0.6, -2.93], ["As", -2.9, -0.61, 2.7], ["As", -2.79, -0.77, -2.78], ["Al", 1.38, 3.74, 1.4], ["In", -1.51, 3.71, -1.52], ["Al", 4.2, 0.77, 1.39], ["Al", 1.4, 0.75, 4.23]]}}}, "notes": {"on all the methods": ["Charges from +1 to −1 were calculated, in a supercell of 48 atoms whose images lie 10.0 Å apart. There, at one mean-value k-point, away from Γ, VASP relaxed 28 defect structures with PBEsol, and then, with r²SCAN, the best at each charge that the defect held. A relaxation stops, often at its first step in the second functional, once it is predicted to gain under 4 meV more in the first or 8 meV in the second (16 after its first step), and that gain is counted. One that runs out of steps may have up to 50 meV left. The size correction (after Kumagai and Oba) uses a static permittivity of 11.2. Of the structures in PBEsol, 16 began from random distortions, at charges of +1 and −1, and six of these came to no usable end. Where PBEsol left other forms near the best there, the lowest few were relaxed in r²SCAN too. That stage found no clearly lower state that is counted.", "Only the nearest neighbours are listed, so longer bonds may be left out.", "Every value leaves out spin–orbit coupling, which in r²SCAN narrows the host's gap by 0.10 eV (5%).", "The host was relaxed with its symmetry kept. On a coarser k-mesh that both codes took, VASP's gap with the supercell's PAW files differs from our DFT code's in HSE06 by +0.001 eV (+0.0%), and in DD-RSH-CAM by +0.015 eV (+0.7%).", "DD-RSH-CAM's share of exact exchange comes from the electronic permittivity in r²SCAN, and wasn't made self-consistent. Fitted to the screening in the random-phase approximation on r²SCAN's bands, its inverse range is 1.19 Å⁻¹.", "The search can still miss a lower structure. In 91 settled defects of a random sample, twelve further random starting structures at each charge that they held lowered the least energy at some Fermi level by over 0.1 eV in 11, in r²SCAN's first supercell. The median of those falls was 0.4 eV (17% of the gap), and the largest 1.9 eV. Counting unstable charges too, 27 of 424 states fell by over 0.1 eV. This record's values include no such further random structures.", "To scale any error here, 0.1 eV is 4.6% of this crystal's gap in HSE06. The tests and other runs of ours that the methods' notes cite mostly used earlier builds of the programs."], "on r²SCAN": ["Aligned by the mean electrostatic potential, HSE06's valence-band top lies 0.21 eV below r²SCAN's, and its conduction-band bottom 0.07 eV above r²SCAN's, whose gap is 1.87 eV with the supercell's settings. Unless it is said below, a deep level stays put while those edges move, so its depth changes by that edge's shift.", "With r²SCAN, VASP also relaxed the states that are stable or nearly so in a larger supercell, of 96 atoms whose images lie 14.2 Å apart, and corrected them likewise. That changed their energies by +0.01 eV at +1, −0.01 eV at 0 with the electron trapped and +0.02 eV at −1. The results include those changes, while the structures are the first cell's. Any other charge takes the change of the nearest one that was repeated without a trapped carrier. Counting from the valence-band top, the first cell alone gave (+1/−1) at 2.07 eV.", "The level (+1/−1) takes more than one electron at once, but there the charge 0 lies 0.02 eV higher with its electron self-trapped (and its self-interaction taken out), so near that a negative U isn't shown.", "At a charge of +1, it has 3 Al at 2.45 Å and 1 In at 2.68 Å, where As had 3 Al at 2.47 Å and 1 In at 2.61 Å. At a charge of −1, it has 3 Al at 2.28 to 2.70 Å and 1 In at 2.80 Å, where As had 3 Al at 2.47 Å and 1 In at 2.61 Å, and lies 0.6 Å off the site, and one In atom has moved 0.9 Å off its site.", "These energies put the crystal 11 meV per atom above its competing phases of other formulas, which is within the functional's error, so it is taken as level with them, which narrows the chemical potentials' range or fixes them.", "These further numbers aren't settled. The distortion that traps the electron costs 0.36 eV, so that its light would peak at 1.73 eV.", "With the Fermi level at the valence-band top, the formation energy is 1.61 eV at a charge of 0. By these runs that charge is never stable.", "With the Fermi level less than 0.48 eV above the valence-band top its energy is below zero, so it would form until it had pushed the Fermi level back.", "The level (+1/−1) lies so near the conduction-band bottom that the charge −1 may not be stable.", "The chemical potentials rest on energies at 0 K in r²SCAN, by our DFT code, of the elements, the host and any competing phases, each relaxed within its symmetry and searched for lower magnetic states in small cells. Those phases were picked from lists of known and predicted crystals by earlier calculations and learned potentials' estimates, so one may have been missed. Unmeasured cells that seem to be only the host with a little of the guest weren't counted.", "The formation energy depends only on the difference between the two chemical potentials, and other pairs may give the same.", "The potentials depend on a compound of which our lists have no measured structure. If it isn't really so stable, the defect would usually cost less."], "on HSE06": ["Our DFT code then relaxed the perfect cell and three of the defect's structures in HSE06, on the same lattice. The perfect cell's atoms moved by up to 0.01 Å, which gained 0.00 eV, and the defect's structures were given the same moves beforehand. The valence-band top and the gap of 2.15 eV are HSE06's by our DFT code for the crystal's own cell, whose atoms were relaxed likewise, but on a k-mesh and with its symmetry kept. That hardly changed the gap.", "At each structure's end our DFT code searched for a lower electronic state, with the net spin free. The atoms were held in that search, so it can miss a state that is lower only once they have moved. For the states that count it found none more than 0.03 eV lower.", "With r²SCAN, VASP also relaxed the states that are stable or nearly so in a larger supercell, of 96 atoms whose images lie 14.2 Å apart, and corrected them likewise. That changed their energies by +0.01 eV at +1, −0.01 eV at 0 and +0.02 eV at −1. HSE06 wasn't run in that cell, and its energies at those charges are given the same changes. Any other charge takes the change of the nearest one that was repeated without a trapped carrier. Where its own electron is spread and not trapped, that state takes the change of the one without it.", "As the Fermi level rises through the gap, the defect's charge goes from +1 to −1. (+1/−1) lies 2.08 eV above the valence-band top and 0.07 eV below the conduction-band bottom. It takes more than one electron at once, but there the charge 0 lies 0.02 eV higher by a hydrogen-like estimate, so near that a negative U isn't shown.", "Counting from the valence-band top, the study from r²SCAN's energies, in the same gap, has (+1/−1) at 2.08 eV.", "At a charge of +1, it has 3 Al at 2.45 Å and 1 In at 2.68 Å, where As had 3 Al at 2.47 Å and 1 In at 2.60 Å. At a charge of −1, it has 3 Al at 2.28 to 2.72 Å and 1 In at 2.80 Å, where As had 3 Al at 2.47 Å and 1 In at 2.60 Å, and lies 0.6 Å off the site, and one In atom has moved 0.9 Å off its site.", "In HSE06 some of the charge is in a band at a charge of 0, so that state is left out.", "The defect's own relaxation in HSE06 gained 0.00 eV at +1 and 0.02 eV at −1.", "The level (+1/−1) lies so near the conduction-band bottom that the charge −1 may not be stable."], "on DD-RSH-CAM": ["Our DFT code then relaxed the perfect cell and three of the defect's structures in DD-RSH-CAM, on the same lattice. The perfect cell's atoms hardly moved. The valence-band top and the gap of 2.26 eV are DD-RSH-CAM's by our DFT code for the crystal's own cell, whose atoms were relaxed likewise, but on a k-mesh and with its symmetry kept. That hardly changed the gap. DD-RSH-CAM's share of exact exchange falls from 100% at short range to 11% at long range, which is the inverse of the crystal's electronic permittivity, and is half way between at 0.4 Å.", "At each structure's end our DFT code searched for a lower electronic state, with the net spin free. The atoms were held in that search, so it can miss a state that is lower only once they have moved. For the states that count it found none more than 0.03 eV lower.", "With r²SCAN, VASP also relaxed the states that are stable or nearly so in a larger supercell, of 96 atoms whose images lie 14.2 Å apart, and corrected them likewise. That changed their energies by +0.01 eV at +1, −0.01 eV at 0 and +0.02 eV at −1. DD-RSH-CAM wasn't run in that cell, and its energies at those charges are given the same changes. Any other charge takes the change of the nearest one that was repeated without a trapped carrier. Where its own electron is spread and not trapped, that state takes the change of the one without it.", "As the Fermi level rises through the gap, the defect's charge goes from +1 to −1. (+1/−1) lies 2.14 eV above the valence-band top and 0.12 eV below the conduction-band bottom. It takes more than one electron at once, but there the charge 0 lies 0.07 eV higher by a hydrogen-like estimate, so near that a negative U isn't shown.", "Counting from the valence-band top, the study from r²SCAN's energies, in HSE06's gap of 2.2 eV, has (+1/−1) at 2.08 eV. That puts (+1/−1) 0.07 eV below HSE06's conduction-band bottom.", "At a charge of +1, it has 3 Al at 2.45 Å and 1 In at 2.68 Å, where As had 3 Al at 2.47 Å and 1 In at 2.61 Å. At a charge of −1, it has 3 Al at 2.27 to 2.72 Å and 1 In at 2.78 Å, where As had 3 Al at 2.47 Å and 1 In at 2.61 Å, and lies 0.6 Å off the site, and one In atom has moved 0.9 Å off its site.", "In DD-RSH-CAM some of the charge is in a band at a charge of 0, so that state is left out.", "The defect's own relaxation in DD-RSH-CAM gained 0.00 eV at +1 and 0.02 eV at −1."]}, "run_times": ["HSE06 single point, with a search for lower states, in our DFT code (48 atoms): 124 s on 8 vCPUs (AMD EPYC).", "HSE06 relaxation, with a search for lower states, in our DFT code, 4 runs (48 atoms): 80 to 626 s each on 8 vCPUs (AMD EPYC, Intel Xeon).", "HSE06 band edges of the host in our DFT code, 2 runs (8 atoms): 7 to 12 s each on 16 vCPUs (AMD EPYC).", "HSE06 relaxation of the host's own cell in our DFT code (8 atoms): 13 s on 8 vCPUs (AMD EPYC).", "DD-RSH-CAM single point, with a search for lower states, in our DFT code (48 atoms): 121 s on 8 vCPUs (AMD EPYC).", "DD-RSH-CAM relaxation, with a search for lower states, in our DFT code, 4 runs (48 atoms): 56 to 518 s each on 8 vCPUs (AMD EPYC).", "DD-RSH-CAM band edges of the host in our DFT code, 2 runs (8 atoms): 8 to 15 s each on 16 vCPUs (AMD EPYC).", "DD-RSH-CAM relaxation of the host's own cell in our DFT code (8 atoms): 19 s on 8 vCPUs (AMD EPYC).", "HSE06 single point of a reference in our DFT code, 2 runs (2 to 32 atoms): 28 to 44 s each on 8 vCPUs (AMD EPYC).", "r²SCAN single point, with a search for lower states, in our DFT code, 3 runs (48 atoms): 37 to 53 s each on 8 vCPUs (AMD EPYC, Intel Xeon).", "r²SCAN single point of a reference in our DFT code, 2 runs (2 to 32 atoms): 5 to 6 s each on 8 vCPUs (AMD EPYC)."]}